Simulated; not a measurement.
{"formula": "KAcTe2", "space_group": "R-3m", "property": "Bader charges", "method": {"name": "r²SCAN+rVV10, with Bader's analysis of the density", "program": "our DFT code", "known_error": "In our tests on over 100 crystals, our DFT code's and VASP's mean charges of an element differed by 0.01 e in the median, and by about 0.3 e at most, in perchlorates, where our DFT code's match a calculation with all the electrons."}, "notes": ["A Bader charge is not an oxidation state: in a salt it's usually smaller, and in an alloy it also counts how the atoms share the space.", "Our own script averages the atoms' charges, and gives any maximum of the density on a bond between two like atoms of a non-metal or metalloid to those atoms.", "The values leave out spin–orbit coupling.", "The remaining notes are on the crystal's structure and ground state.", "The gap in r²SCAN+rVV10 is typically 20 to 30% too narrow, by our tests.", "With spin–orbit coupling a gap in r²SCAN+rVV10 is usually too narrow, so it needn't be nearer the real one than the gap without."], "values": {"mean_charges_e": {"K": 0.8, "Ac": 1.92, "Te": -1.36}, "mean_basin_volumes_Å3": {"K": 22.9, "Ac": 27.8, "Te": 56.1}}, "structure": {"cell": {"a": 4.819, "c": 24.303}, "sites": [["K", "3a", 0, 0, 0], ["Ac", "3b", 0, 0, 0.5], ["Te", "6c", 0, 0, 0.2426]], "relaxed_in": "r²SCAN+rVV10", "starting_structure": "a calculated one from the Alexandria database"}, "ground_state": {"method": "r²SCAN+rVV10", "program": "our DFT code", "energy_above_hull_meV_per_atom": 0, "magnetic_order": "none"}, "run_times": {"this_property": ["Our DFT code, r²SCAN+rVV10 single point with Bader charges (4 atoms, 256 k-points): 27 s on 4 vCPUs (Intel Xeon)."]}}